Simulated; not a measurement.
{"property": "XPS core-level shifts at a defect", "host": "β-Ga₂O₃", "formula": "Ga2O3", "space_group": "C2/m", "defect": "Be on a site of Ga next to Ti on a site of Ga", "symbol": "Be_Ga–Ti_Ga(0)", "charge": 0, "series": ["Core-level shifts of Be in β-Ga₂O₃", "Core-level shifts of Ti in β-Ga₂O₃", "Core-level shifts of the host's atoms around a guest on a site of Ga next to Ti on a site of Ga in β-Ga₂O₃"], "method": "Every value is calculated by DFT, and not measured, in the plane-wave PAW program VASP 6.6.1. The cell has 170 sites, on a lattice from r²SCAN in our DFT code, with one mean-value k-point, a cutoff of 410 eV, a finer grid for the density than usual and the PAW files Be_GW, Ga_d_GW, O and Ti_sv. The start is the lowest state of this charge in an earlier search of many sites, shapes and spins, in r²SCAN and HSE06. Its relaxation is in the meta-GGA r²SCAN, as a closed shell. That state's bonds, charges and core levels are used to choose at most three atoms, within 5.5 Å of the defect. On that structure, r²SCAN, the screened hybrid HSE06 and the GGA PBEsol give each one's binding energy as the difference of two total energies (ΔSCF), without and with a whole core hole. Its electron leaves the cell, the valence electrons relax, and the atoms and the other core electrons are held. The hole has no spin, and there is no spin–orbit coupling. Such an energy holds a constant of the PAW file, so only its shift is given, from a reference in the same supercell. Our own code aligns each cell with the perfect one by its far atoms' core levels, and takes out the potential of a charged defect's images, as Kumagai and Oba's point charges (Phys. Rev. B 89, 195205) in the crystal's calculated static permittivity. Bader charges are from critic2, with the smooth valence density summed in the whole density's basins, so they can differ from all-electron ones. The warm-ups start from neutral atoms' density, which in a charged cell draws a harmless warning from VASP's mixer (BRMIX).", "definitions": "A positive shift is to a higher binding energy. It's that between two peaks of one sample, with one Fermi level, in the limit of few defects. A defect that moves the Fermi level also moves all the peaks together, which isn't counted. A charged defect's own potential is counted, with no screening by free carriers or by a nearby defect of the other sign. The initial-state part is from the Kohn–Sham core level in the ground state, and the screening part is the rest, which is negative where the electrons screen the hole better than at the reference. The final state is the one that an SCF with a closed shell reached, and there are no satellites, widths or intensities. Few atoms lie beside a dilute defect, so a shift doesn't show that its peak could be seen. A small v is a vacancy.", "lab_check": "This method missed its lab check, whose mark was a mean miss of 25%. On 36 shifts of a host's atom with one or two known bonds changed, r²SCAN's mean miss was 0.63 eV, or 56% of the measured shifts' mean size (59% in HSE06 and 52% in PBEsol). Of the 34 that were measured at 0.3 eV or more, it gave 33 the right sign and 1 almost no shift, but it gave the smaller shift of Si–H in silicon the wrong sign. All are lines of O, C, Si, Ge or As, so no metal's line was checked, and none was measured at a lone defect in a bulk crystal. They are of the same bond at a surface, at an interface or in a film, where its strain, screening and charge differ. Our shift was too large in 13 of the 14 where our defect was charged (mostly O–H), and too small in 15 of the 22 where it was neutral. On 6 shifts between two forms of a guest, mostly in heavily doped or implanted samples, r²SCAN's mean miss was 2.55 eV (89%), with every sign right. Most of that miss is from two shifts in SiO₂ between forms of opposite charge, which it made about 2.5 times too large.", "known_error": "In our tests in r²SCAN, a cell about twice as large moved 35 shifts at 16 charged defects by a mean 0.02 eV (1.5% of their mean size) and at most 0.08, and 12 shifts at 6 neutral ones by a mean 0.04 eV (6%) and at most 0.15, at a deep defect in silicon. A cutoff of 600 eV with harder PAW files for the light elements moved 20 shifts by a mean 0.01 eV (0.7%). Like atoms' core levels in the perfect cells differ by up to 0.04 eV, and mostly by under 0.01, so a shift of under 0.1 eV means little. Searching 61 defects again, with three times the random moves, found a lower state at 7 of their 183 stable charges (4%).", "notes": ["For Be 1s, r²SCAN's initial-state shifts are rough, and so are its screening parts. The whole shifts aren't affected."], "lines": [{"line": "Be 1s", "atom": "Be1", "which": "the defect's own Be", "neighbours_in_r²SCAN": "4 O at 1.61 to 1.87 Å", "Bader_charge_in_r²SCAN_e": 1.75, "against": "the line of Be_Ga(-1) in the same crystal", "shift_eV": {"r²SCAN": 0.6, "HSE06": 0.61, "PBEsol": 0.58}, "agreement_between_methods": "The three methods agree on the sign. They span 0.03 eV, or 5% of their mean size.", "parts_in_r²SCAN_eV": {"initial_state": 0.58, "screening": 0.02}, "alignment_and_images_included_in_r²SCAN_eV": 0.33, "reference_sites_in_r²SCAN": [{"neighbours": "4 O at 1.65 to 1.83 Å", "Bader_charge_e": 1.74}]}, {"line": "Ti 2p", "atom": "Ti2", "which": "the defect's own Ti", "neighbours_in_r²SCAN": "6 O at 1.81 to 2.24 Å", "Bader_charge_in_r²SCAN_e": 2.31, "against": "the line of Ti_Ga(+1) in the same crystal", "note": "With the hole in the reference the lowest empty level lies only 0.13 eV in PBEsol above the highest filled one, at this k-point. So some charge may have fallen towards that hole, or another final state may lie close by, and this shift is less sure.", "shift_eV": {"r²SCAN": -0.62, "PBEsol": -0.58}, "no_value": {"HSE06": "A run crashed, or passed its limit of time or memory."}, "agreement_between_methods": "The two methods agree on the sign. They span 0.04 eV, or 7% of their mean size.", "parts_in_r²SCAN_eV": {"initial_state": -0.74, "screening": 0.12}, "alignment_and_images_included_in_r²SCAN_eV": -0.35, "reference_sites_in_r²SCAN": [{"neighbours": "6 O at 1.88 to 2.10 Å", "Bader_charge_e": 2.35}]}, {"line": "O 1s", "atom": "O6", "which": "the O whose bonds the defect changes most, or one of several such, which is on or near a site of its own, 1.8 Å from the nearest part of the defect", "neighbours_in_r²SCAN": "1 Ti at 1.81 Å, 1 Be at 1.87 Å and 1 Ga at 2.03 Å", "Bader_charge_in_r²SCAN_e": -1.24, "against": "the line of O on the same kind of site in the perfect crystal", "shift_eV": {"r²SCAN": -0.13, "HSE06": -0.11, "PBEsol": -0.14}, "shift_from_the_mean_line_of_all_its_sites_eV": {"r²SCAN": -0.36, "HSE06": -0.35, "PBEsol": -0.36}, "agreement_between_methods": "The three methods agree on the sign. They span 0.03 eV, or 24% of their mean size.", "parts_in_r²SCAN_eV": {"initial_state": 0.24, "screening": -0.37}, "alignment_and_images_included_in_r²SCAN_eV": -0.03, "reference_sites_in_r²SCAN": [{"share": 0.33, "neighbours": "4 Ga at 1.87 to 2.08 Å", "Bader_charge_e": -1.31, "shift_from_the_mean_eV": 0.1}, {"share": 0.33, "neighbours": "3 Ga at 1.84 to 1.94 Å", "Bader_charge_e": -1.3, "shift_from_the_mean_eV": 0.12}, {"is_this_atom's": true, "share": 0.33, "neighbours": "3 Ga at 1.84 to 1.94 Å", "Bader_charge_e": -1.3, "shift_from_the_mean_eV": -0.22}]}], "structure_in_r²SCAN": {"shape": "One Be lies on a 4-fold site of Ga, with 4 O at 1.61 to 1.87 Å. One Ti lies on a 6-fold site of Ga, with 6 O at 1.81 to 2.24 Å. Those two atoms are 3.26 Å apart. The site of Ga that holds Be is of kind 1 of 2, which has 4 O at 1.84 to 1.87 Å in the perfect crystal. The site of Ga that holds Ti is of kind 2 of 2, which has 6 O at 1.94 to 2.08 Å in the perfect crystal.", "largest_force_eV_per_Å": 0.02, "triplet_above_the_closed_shell_at_this_structure_and_k_point_eV": 3.59, "nearest_and_most_shifted_atoms": {"columns": "atom, x, y and z (Å from the defect's middle), Bader charge (e), and initial-state shift (eV; Be 1s, Ga 2p, O 1s and Ti 2p) from its own site in the perfect crystal, or for one of the defect's own atoms from its reference", "rows": ["Be1 0.100 -0.720 1.460 +1.75 +0.58", "Ti2 -0.100 0.720 -1.460 +2.31 -0.74", "O3 0.964 -2.079 1.583 -1.41 -0.59", "O4 0.974 0.645 1.593 -1.41 -0.52", "O5 -1.219 -0.714 2.539 -1.42 -0.63", "O6 -0.367 -0.684 -0.350 -1.24 +0.24", "O7 -0.399 2.279 -0.444 -1.24 +0.53", "O8 1.827 0.789 -1.306 -1.26 +0.41", "O9 -1.970 0.787 -2.272 -1.30 +0.16", "O10 0.085 -0.702 -3.002 -1.31 +0.13", "O11 0.076 2.322 -3.019 -1.31 -0.06", "Ga12 0.045 -3.639 1.313 +1.91 -0.14", "Ga13 0.068 2.212 1.374 +1.91 +0.09", "Ga14 -0.082 -2.253 -1.601 +1.99 +0.22", "Ga15 -0.077 3.853 -1.663 +2.00 +0.16", "Ga16 2.861 -2.210 1.914 +1.99 -0.06", "Ga17 2.840 2.323 -1.013 +1.91 +0.18"]}, "references": {"Be_Ga(-1)": "One Be lies on a 4-fold site of Ga, with 4 O at 1.65 to 1.83 Å. The site of Ga that holds Be is of kind 1 of 2, which has 4 O at 1.84 to 1.87 Å in the perfect crystal.", "Ti_Ga(+1)": "One Ti lies on a 6-fold site of Ga, with 6 O at 1.88 to 2.10 Å. The site of Ga that holds Ti is of kind 2 of 2, which has 6 O at 1.94 to 2.08 Å in the perfect crystal."}, "primitive_cell_Å": ["0.0000 3.0398 0.0000", "-1.3888 0.0000 5.6410", "6.1283 -1.5199 0.0022"], "supercell_matrix": [[-2, -2, -1], [-4, 1, 0], [1, -1, -2]], "nearest_image_Å": 12.6}, "run_times": ["r²SCAN relaxation in VASP, with core levels and a triplet's single point, 3 runs (170 atoms): 1,413 to 2,026 s each on 16 vCPUs (AMD EPYC).", "r²SCAN relaxation of the perfect cell in VASP, with core levels (170 atoms): 1,010 s on 16 vCPUs (AMD EPYC).", "r²SCAN single point in VASP, and its Bader charges in critic2, 4 runs (170 atoms): 479 to 809 s each on 16 vCPUs (AMD EPYC).", "r²SCAN single points without a core hole and with each, in VASP, from a semilocal warm-up, 4 runs (170 atoms): 1,304 to 4,482 s each on 16 vCPUs (AMD EPYC, Intel Xeon).", "HSE06 single point without a core hole, in VASP, from a semilocal warm-up, 4 runs (170 atoms): 2,305 to 2,731 s each on 16 vCPUs (AMD EPYC, Intel Xeon).", "HSE06 single point with a core hole, in VASP, from a semilocal warm-up, 6 runs (170 atoms): 2,647 to 4,104 s each on 16 vCPUs (AMD EPYC, Intel Xeon).", "PBEsol single points without a core hole and with each, in VASP, from a semilocal warm-up, 4 runs (170 atoms): 457 to 1,380 s each on 16 vCPUs (AMD EPYC).", "PBEsol single point without a core hole, in VASP, from a semilocal warm-up (170 atoms): 371 s on 16 vCPUs (AMD EPYC).", "HSE06 single point in VASP, with no result as it passed its time limit: 25,204 s on 16 vCPUs (AMD EPYC)."]}